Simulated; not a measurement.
{"formula": "C2H3AgN3O4Re", "space_group": "P-1", "property": "band gap", "method": {"name": "HSE06, without phonons or spin–orbit coupling, but for the values that name the coupling", "program": "dft"}, "notes": ["The change that spin–orbit coupling makes to the gap is from HSE06 made self-consistent with it.", "Coordinates of k are in the reciprocal axes of the conventional cell."], "values": {"band_gap_eV": 4.02, "gap_type": "indirect", "valence_top_at": "zone-boundary point k = (0.5, 0, 0.5)", "conduction_bottom_at": "zone-boundary point k = (0, 0.5, 0)", "least_direct_gap_eV": 4.08, "least_direct_gap_at": "zone-boundary point k = (0.5, 0, 0.5)", "band_gap_with_spin_orbit_eV": 3.98, "least_direct_gap_with_spin_orbit_eV": 4.04}, "structure": {"cell": {"a": 6.206, "b": 7.517, "c": 14.206, "alpha": 89.05, "beta": 81.73, "gamma": 89.19}, "sites": [["Ag", "2i", 0.2144, 0.1992, 0.2274], ["Ag", "2i", 0.2186, 0.6969, 0.2447], ["Re", "2i", 0.2576, 0.4838, 0.8095], ["Re", "2i", 0.3123, 1, 0.6676], ["C", "2i", 0.209, 0.2683, 0.4456], ["C", "2i", 0.2381, 0.7865, 0.0273], ["C", "2i", 0.2494, 0.0728, 0.0183], ["C", "2i", 0.2547, 0.5525, 0.448], ["O", "2i", 0.0163, 0.5678, 0.8711], ["O", "2i", 0.1061, 0.1514, 0.6531], ["O", "2i", 0.2523, 0.8783, 0.7736], ["O", "2i", 0.2694, 0.5164, 0.6881], ["O", "2i", 0.2672, 0.2572, 0.8324], ["O", "2i", 0.3314, 0.858, 0.5732], ["O", "2i", 0.4399, 0.8948, 0.3388], ["O", "2i", 0.4772, 0.5774, 0.8528], ["N", "2i", 0.2039, 0.3306, 0.3591], ["N", "2i", 0.2321, 0.8452, 0.1141], ["N", "2i", 0.2321, 0.5111, 0.3607], ["N", "2i", 0.239, 0.0273, 0.1084], ["N", "2i", 0.2407, 0.4039, 0.503], ["N", "2i", 0.2494, 0.9255, 0.9654], ["H", "2i", 0.1933, 0.1303, 0.467], ["H", "2i", 0.2333, 0.6486, 0.0086], ["H", "2i", 0.2557, 0.919, 0.8922], ["H", "2i", 0.2433, 0.4013, 0.5751], ["H", "2i", 0.2562, 0.2065, 0.9898], ["H", "2i", 0.2797, 0.6841, 0.4734]], "relaxed_in": "r²SCAN+rVV10", "starting_structure": "a measured one from the Crystallography Open Database"}, "ground_state": {"method": "r²SCAN+rVV10", "program": "dft", "energy_above_hull_meV_per_atom": 184, "band_gap_eV": 2.93, "band_gap_with_spin_orbit_eV": 2.88, "magnetic_order": "none"}, "notes_on_the_results": {"on_the_method": {"known_error": "In our tests on 35 oxides of early transition metals to which it gave over 4 eV, HSE06's gap was always wider than the measured one, mostly an edge of absorption, by 1.0 eV on average."}}, "run_times": {"this_property": ["HSE06 single point with band energies (56 atoms, 18 k-points, bands at 6 k-points): 49 s on 32 vCPUs (AMD EPYC).", "HSE06 single point with band energies (56 atoms, 9 k-points, bands at 2 k-points): 33 s on 16 vCPUs (AMD EPYC).", "HSE06+SOC single point with band energies (56 atoms, 9 k-points, bands at 2 k-points): 2.5 min on 32 vCPUs (AMD EPYC).", "Together these used 1.9 vCPU-hours."]}}